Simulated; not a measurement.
{"formula": "PrAs", "space_group": "Fm-3m", "property": "dilute substitutional solute", "of": {"solute": "Sr"}, "method": {"name": "r²SCAN+rVV10 supercell, relaxed in a fixed cell and corrected for its strain", "program": "our DFT code", "known_error": "In pure non-magnetic metals, plain r²SCAN missed 22 measured heats of solution by 0.13 eV on average and up to 0.5, 32 changes of volume by 0.6 Å³ and up to 3.8, with transition metals' the worst, and 18 bindings with a vacancy by 0.07 eV and up to 0.2, and all three heats at saturation were 0.3 to 0.7 eV too high; no compound was checked."}, "notes": ["One atom of Sr took the place of one of Pr or As in a supercell of 54 atoms that repeats every 12.9 Å, and the atoms were relaxed in the fixed cell. Each of two unlike sites was calculated.", "The remaining notes are on the crystal's structure and ground state.", "Pr is calculated as trivalent, with its 4f electrons held in the core, so their moment and levels are left out. Its PAW file is pslibrary's, regenerated with an added f projector that was set by agreement with VASP."], "caution": "Some of these results are doubtful; see the notes after them.", "structure": {"cell": {"a": 6.068}, "sites": [["Pr", "4a", 0, 0, 0], ["As", "4b", 0.5, 0.5, 0.5]], "relaxed_in": "r²SCAN+rVV10", "starting_structure": "a measured one from the Crystallography Open Database"}, "values": {"replaces": "Pr", "heat_of_solution_from_its_element_eV": -2.23, "chemical_potential_of_the_replaced_atom_for_that_heat_from_its_element_eV": -3.55, "heat_of_solution_at_saturation_eV": 0.36, "change_of_volume_Å3_per_solute_atom": 5.8, "strongest_binding_with_a_neighbouring_vacancy_eV": 0.58, "that_vacancy_is_of": "As"}, "ground_state": {"method": "r²SCAN+rVV10", "program": "our DFT code", "energy_above_hull_meV_per_atom": 0, "magnetic_order_without_4f_moments": "none"}, "notes_on_the_results": {"notes": ["Its heat of solution on Pr is −2.23 eV, counted from fcc Sr (space group Fm-3m, ferromagnetic in r²SCAN+rVV10, unlike the real metal; the moments lower that metal by about 8 meV per Sr atom), so dissolving it gives off heat. That is for the growth of the host that favours the solute most, with a chemical potential, counted from the element at 0 K, of −3.55 eV for Pr, in equilibrium with solid PrAs₂ from the Materials Project. The heat would be 1.82 eV on As, in the growth that favours each. So those differences needn't be site preferences. The Sr prefers the site of Pr to that of As by 7.59 eV where the host is grown poorest in Pr, and the site of Pr to that of As by 0.50 eV where it is poorest in As. At saturation the heat on Pr is 0.36 eV, with chemical potentials, counted from the elements at 0 K, of −2.23 eV for Sr and −3.19 eV for Pr, in equilibrium with solid SrAs from the Materials Project. The higher the heat at saturation, the less dissolves.", "With the Sr on Pr, relaxing moves the nearest atoms: 6 As by 0.06 Å outwards. The Sr stays on the site, and as nearest neighbours has 6 As at 3.09 Å. By the cell's stress and the host's bulk modulus, each atom of Sr would swell the crystal by 5.8 Å³, or 21% of a mean atom's volume. This state has no moments, and no run started with one on the solute.", "Its binding energy with a vacancy of As at 3.03 Å is 0.58 eV, so they attract. There the Sr, which is on Pr, moves 0.01 Å away from the empty site. With other neighbours it is −0.20 eV for Pr at 4.29 Å. Each is counted from the solute and the vacancy in cells of their own, with every cell corrected for its strain. A lone vacancy takes 3.54 eV on As and 3.72 eV on Pr, in the growth for which the heat of solution is given.", "With the Sr on As, a check fails. It seems to shift the Fermi level of so small a supercell, which can make its energy far too high. That bears only on a much dearer site's figure.", "No site between the atoms was calculated. Each cell was relaxed again after the Sr, or a lone vacancy's neighbour, had been pushed 0.3 Å off its place, so that no symmetry could hold it. That lowered the cell's energy by 0.14 eV for the lone Sr on As, and the results above are for that form. A lower form may still have been missed. Zero-point motion and the entropy of vibrations are left out. The 4f electrons of Pr are held in the core, so their moments are left out, and their number can't change."]}, "run_times": {"this_property": ["Choice of a supercell: 4 s on 16 vCPUs (AMD EPYC).", "Our DFT code, r²SCAN+rVV10 single point, 3 runs (2 atoms, 15×15×15 k-mesh): 11 to 12 s each on 4 vCPUs (Intel Xeon), summing to 35 s.", "Our DFT code, r²SCAN+rVV10 single point, 7 runs (5×5×5 k-mesh): from 19 s to 5.0 min (both of those: 53 atoms) on 16 vCPUs, summing to 16 min.", "Our DFT code, r²SCAN+rVV10 relaxation in a fixed cell, 19 runs (16 k-points): from 12 s (53 atoms, 4 steps) to 2.4 min (54 atoms, 4 steps) on 16 vCPUs, summing to 17 min.", "Together these used 8.9 vCPU-hours.", "Its runs, timed or not, include those on the perfect crystal, but not any shared ones behind its elements' energies and its competing phases."]}}